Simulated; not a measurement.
{"formula": "Sc3RuRh2Al3", "space_group": "P-62m", "property": "optical response and colour of a metal", "method": {"name": "r²SCAN", "program": "dft", "known_error": "In our tests on 21 metals, its reflectance near 633 nm missed the measured one by 4 percentage points in the median, but by 19 to 28 in copper, TiN and AuAl₂, and in an earlier test by 38 in VN."}, "notes": ["The spectrum is that of independent particles, without local fields or spin–orbit coupling. The free electrons' damping isn't calculated, but taken as 0.1 eV. The transitions between bands are smeared by 0.1 eV, and their lifetimes, which would smooth peaks and dips, are left out.", "A reflectance is a flat surface's at normal incidence, and the colour is that of its mirror reflection in daylight. They and ε are means over polarisations. The film is free-standing and has that mean ε, and the sunlight is AM1.5G. The sphere is far smaller than the wavelength, and a value for a range is a mean over photon energy. The dip is the lowest clear local minimum from 390 to 750 nm, and its place is only rough.", "The lowest plasmon is taken as the first energy at which ε₁ rises through zero with an ε₂ under 2, or under 5 if that zero is sharp. The strongest peak of energy loss can lie far higher. Over 8 eV ε₁ often grazes zero, so the plasmon can be many eV wide, and another zero could have counted. Its energy hasn't been tested against measurement."], "values": {"unscreened_plasma_energy_of_free_electrons_eV": 3.35, "least_unscreened_plasma_energy_over_polarisations_eV": 3.1, "polarisation_of_plasmon_and_onset": "along c", "lowest_plasmon_eV": 14.6, "interband_onset_eV": null, "reflectance_percent": {"450 nm": 49, "550 nm": 53, "633 nm": 41, "650 nm": 41}, "permittivity_at_633_nm": {"ε1": 6.6, "ε2": 13}, "dip_in_reflectance": {"wavelength_nm": 640, "reflectance_percent": 41}, "interband_ε2": {"0.5 eV": 70, "0.75 eV": 52, "1 eV": 31, "1.25 eV": 23, "1.5 eV": 16, "2 eV": 13, "3 eV": 16, "5 eV": 8.8}, "colour_CIELAB": {"L*": 76, "a*": -8, "b*": 0, "C*": 8}, "sunlight_absorbed_by_an_opaque_piece_percent": 44, "daylight_through_a_10_nm_film_percent": 23, "width_of_hyperbolic_range_eV": 0.0, "absorption_of_a_small_sphere_in_water_um2_per_um3": {"400 to 700 nm": 14, "700 to 1350 nm": 7.3}, "mean_interband_ε2_from_800_to_2500_nm": 36}, "structure": {"cell": {"a": 7.272, "c": 3.286}, "sites": [["Sc", "3f", 0.396, 0, 0], ["Ru", "1a", 0, 0, 0], ["Rh", "2d", "1/3", "2/3", 0.5], ["Al", "3g", 0.7316, 0, 0.5]], "relaxed_in": "r²SCAN", "starting_structure": "a calculated one from the Alexandria database"}, "ground_state": {"method": "r²SCAN", "program": "dft", "energy_above_hull_meV_per_atom": 86, "magnetic_order": "none"}, "notes_on_the_results": {"notes": ["The free electrons' plasma energy is 3.35 eV (3.1 across c and 3.8 along c). The plasmon is given for light polarised along c, where the crystal conducts best. That polarisation's ε₁ first rises through zero at 1.49 eV, but with an ε₂ of 11 that is too damped to count as a plasmon. The lowest zero that is sharp, or has little loss, is the plasmon at 14.60 eV.", "Up to 8 eV, the mean ε₂ of the transitions between bands has a local peak of 23 at 2.3 eV. For light polarised along c, the ε₂ of the transitions between bands is already over 1 at 0.3 eV, the lowest energy that is looked at, so no onset is given. A clear window, in which it stays under 1 just above the plasmon, is looked for only where the plasmon lies under 5 eV.", "At 633 nm, depending on the polarisation, it reflects 40% across c and 42% along c, a contrast of 3 points by the unrounded values.", "Between 0.5 and 5 eV, a small sphere of it in water absorbs with its most prominent peak at 1.82 eV, where its cross-section for each volume is 12 μm² per μm³ and ε is 2.3 + 12i for the polarisation that absorbs most. By 5 eV that cross-section has risen further, to 60. The sphere's plasmon needs ε₁ near −3.5 and a small ε₂.", "From 2.45 eV to 3.97 eV, ε₁ is negative for one polarisation and positive for another, and that is the widest of several such stretches. But to count as hyperbolic it has to be larger in size than ε₂ in both, and no such range is 0.05 eV wide. Within that stretch it comes nearest at 3.56 eV, where ε is −1.7 + 9.1i across c and 2.1 + 13i along c."]}, "run_times": {"this_property": ["r²SCAN single point with independent-particle optics (9 atoms, 468 k-points, 123 bands, k·p interpolation between the k-points): 80 s on 4 vCPUs (Intel Xeon)."]}}